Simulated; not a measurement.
{"formula": "YZrAg", "space_group": "Cmcm", "property": "orbital make-up of the electronic states", "method": {"name": "r²SCAN, with Löwdin's projections of the states", "program": "our DFT code", "known_error": "In our tests on 61 crystals, our DFT code and VASP agreed within 0.05 eV on a centre and 1 point on a share nine times in ten, but another choice of orbitals often changes a share by 10 to 60% of itself, and typically moves a centre by 0.1 eV, or by 0.3 for an early metal's d and 0.7 for a metal's p."}, "notes": ["Our DFT code projects the states on free atoms' orbitals, made orthogonal by Löwdin's method, and our own script averages over energy, so counts and shares are approximate.", "A shell's centre is the mean energy of the middle 80% of its filled states, over all its element's atoms, and its marks are the means around their 10% and 90% points. Its count includes its share of the bonds, so a formally empty shell has one too.", "Energies are from the Fermi level, and states are counted down to −12 eV, or −17 for Y 4d and Zr 4d. A shell may have gaps between its marks, so its centre is a mean and needn't be a level. Weight in a distant band can pull a mark far out, and the centre too.", "Densities of states are of both spins, and are converged to about 5%, except beside narrow peaks and in dips. Those at the Fermi level are averaged over about 0.1 eV, so beside a steep edge they take in its tail.", "The rest of the states lies in shells that aren't named, such as most elements' outer s, or in no orbital, as between the atoms. Most metals' empty p shells aren't projected on, so their neighbours' counts and shares take in part of that weight.", "The d shell of Y is wide enough to take in part of the neighbours' states, so its weight in the filled states and at the Fermi level can be too high."], "values": {"filled_shells": {"Y 4d": {"electrons_per_atom": 2.1, "centre_eV": -1.66, "lower_mark_eV": -4.9, "upper_mark_eV": -0.2}, "Zr 4d": {"electrons_per_atom": 3.1, "centre_eV": -1.26, "lower_mark_eV": -3.2, "upper_mark_eV": -0.3}, "Ag 4d": {"electrons_per_atom": 9.7, "centre_eV": -5.31, "lower_mark_eV": -5.6, "upper_mark_eV": -4.8}}, "states_at_the_fermi_level_per_eV_per_atom": 0.77, "mean_states_per_eV_per_atom_in_ranges_from_the_fermi_level": {"−1.5 to 0 eV": 0.9, "−0.3 to 0 eV": 0.91, "0 to 0.3 eV": 0.67, "0 to 1.5 eV": 1.04}, "shares_at_the_fermi_level_percent": {"Zr 4d": 40, "Y 4d": 38, "Ag 4d": 3, "the rest": 19}, "states_at_the_fermi_level_per_eV_per_atom_of_its_element": {"Y 4d": 0.88, "Zr 4d": 0.92, "Ag 4d": 0.067}}, "structure": {"cell": {"a": 3.465, "b": 16.072, "c": 5.117}, "sites": [["Y", "4c", 0, 0.0871, 0.25], ["Zr", "4c", 0, 0.7705, 0.25], ["Ag", "4c", 0, 0.4188, 0.25]], "relaxed_in": "r²SCAN", "starting_structure": "a calculated one from the Alexandria database"}, "ground_state": {"method": "r²SCAN", "program": "our DFT code", "energy_above_hull_meV_per_atom": 85, "magnetic_order": "none"}, "notes_on_the_results": {"notes": ["Within 1.5 eV of the Fermi level the density of states, per eV and atom and averaged over about 0.1 eV, is highest (1.57) at +0.60 eV. It stays above half of that from +0.33 to +1.03 eV. Within 1.5 eV of the Fermi level it is lowest (0.58) at +1.15 eV."]}, "run_times": {"this_property": ["Our DFT code, r²SCAN single point with density of states (6 atoms, 847 k-points, 4,693-point k-mesh for the density of states): 28 s on 16 vCPUs (AMD EPYC)."]}}